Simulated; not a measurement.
{"formula": "CrSnMoO6", "space_group": "P4_2nm", "property": "electric field gradients and quadrupole couplings", "method": {"name": "r²SCAN+U (U = 1 eV on Cr and 2.7 eV on Mo)", "program": "dft", "known_error": "In our tests on 74 crystals, none a known magnet or with a U, 83 quadrupole couplings lay typically 10% from the measured ones, but small ones can be far off, and in four salts with nearly degenerate d orbitals Fe's Mössbauer splittings were mostly 1.6 to 3 times too large."}, "notes": ["The gradients are for atoms at rest. Vzz is the tensor's principal value of largest size. A coupling is the size of eQVzz/h, for the isotope's tabulated quadrupole moment Q (Stone, IAEA, INDC(NDS)-0833, 2021). A site's number counts its element's sites in the structure's order.", "Spin–orbit coupling is left out, which can move the gradients at and beside Sn. In our tests it moved some heavy elements' by next to nothing, and Bi's in Bi₂Se₃ by over half.", "The gradients are those of the magnetic state, whose order, uneven filling of the orbitals or slight distortion can give a site a gradient or an asymmetry that the structure's symmetry forbids. Where it makes a site's atoms differ, the largest is given. An NQR line leaves out the hyperfine field of that order, which would split it.", "The remaining notes are on the crystal's structure and ground state.", "The gap in r²SCAN+U may be too narrow, but a U on Mo or W can also open a gap in a crystal that is really a metal.", "r²SCAN+U can choose the wrong magnetic order, or give one to a crystal that really has none."], "caution": "Some of these results are doubtful; see the notes after them.", "values": {"sites": {"Cr": {"Vzz_1e21_V_per_m2": -2.24, "asymmetry": 0.92, "isotope": "53Cr", "quadrupole_coupling_size_MHz": 8.11, "highest_NQR_line_MHz": 4.59}, "Sn": {"Vzz_1e21_V_per_m2": 6.59, "asymmetry": 0.07}, "Mo": {"Vzz_1e21_V_per_m2": 9.71, "asymmetry": 0.8, "isotope": "95Mo", "quadrupole_coupling_size_MHz": 5.17, "highest_NQR_line_MHz": 1.41}, "O1": {"Vzz_1e21_V_per_m2": -5.07, "asymmetry": 0.79, "Vzz_axis": "at right angles to c", "isotope": "17O", "quadrupole_coupling_size_MHz": 3.14, "highest_NQR_line_MHz": 0.859}, "O2": {"Vzz_1e21_V_per_m2": -5.25, "asymmetry": 0.27, "Vzz_axis": "at right angles to c", "isotope": "17O", "quadrupole_coupling_size_MHz": 3.25, "highest_NQR_line_MHz": 0.961}, "O3": {"Vzz_1e21_V_per_m2": -5.51, "asymmetry": 0.46, "Vzz_axis": "at right angles to c", "isotope": "17O", "quadrupole_coupling_size_MHz": 3.41, "highest_NQR_line_MHz": 0.985}}}, "structure": {"cell": {"a": 4.62, "c": 9.352}, "sites": [["Cr", "2a", 0, 0, 0], ["Sn", "2a", 0, 0, 0.3334], ["Mo", "2a", 0, 0, 0.6665], ["O", "4c", 0.1878, 0.1878, 0.8334], ["O", "4c", 0.1976, 0.1976, 0.5047], ["O", "4c", 0.2024, 0.2024, 0.1626]], "relaxed_in": "r²SCAN+U (U = 1 eV on Cr and 2.7 eV on Mo)", "starting_structure": "a calculated one from the Alexandria database"}, "ground_state": {"method": "r²SCAN+U", "program": "dft", "energy_above_hull_meV_per_atom": 15, "magnetic_order": "ferromagnetic"}, "notes_on_the_results": {"notes": ["By Löwdin's projections, O1's p orbital along the axis of Vzz holds 1.75 electrons, and the two across it 1.63 each on average; O2's p orbital along the axis of Vzz holds 1.75 electrons, and the two across it 1.63 each on average; O3's p orbital along the axis of Vzz holds 1.75 electrons, and the two across it 1.63 each on average. These counts move charge from anions to cations, so they compare only between sites with like neighbours, and to about 0.03 electron. In our tests an imbalance of under 0.2 electron followed the gradient poorly.", "Where the asymmetry is near 1, Vzz's sign and axis say little.", "The remaining notes are on the crystal's structure and ground state.", "The gap depends on the magnetic order: on the k-points of the final runs in r²SCAN+U, an order with opposed spins at +1.6 meV per Cr or Mo atom has a gap about 0.4 eV wider than the given order's.", "The electrons with a U may settle in several states, and this is the lowest that a search found in this cell."]}, "run_times": {"this_property": ["r²SCAN+U single point with electric field gradients (18 atoms, 200 k-points, spin-polarised): 82 s on 4 vCPUs (AMD EPYC).", "r²SCAN+U single point (18 atoms, 200 k-points, spin-polarised): 99 s on 4 vCPUs (AMD EPYC).", "Together these used 12 vCPU-minutes."]}}